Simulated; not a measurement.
{"formula": "C22H14O3", "space_group": "P-1", "property": "Bader charges", "method": {"name": "r²SCAN+rVV10, with Bader's analysis of the density", "program": "our DFT code", "known_error": "In our tests on over 100 crystals, our DFT code's and VASP's mean charges of an element differed by 0.01 e in the median, and by about 0.3 e at most, in perchlorates, where our DFT code's match a calculation with all the electrons."}, "notes": ["Sites are numbered by element in the order of the structure's list, and are given only where an element's atoms differ by 0.05 e or more.", "A Bader charge is not an oxidation state: in a salt it's usually smaller, and in an alloy it also counts how the atoms share the space.", "Our own script averages the atoms' charges, and gives any maximum of the density on a bond between two like atoms of a non-metal or metalloid to those atoms.", "The remaining notes are on the crystal's structure and ground state.", "In a crystal of molecules, the gap in r²SCAN+rVV10 was typically 35 to 45% narrower than by G₀W₀ in our tests."], "values": {"mean_charges_e": {"C": 0.11, "H": 0.08, "O": -1.19}, "charges_of_unlike_sites_e": {"C1": -0.03, "C2": 0.01, "C3": -0.01, "C4": -0.03, "C5": 0.02, "C6": -0.05, "C7": 1.05, "C8": -0.02, "C9": -0.04, "C10": -0.04, "C11": -0.03, "C12": -0.03, "C13": 0.45, "C14": -0.02, "C15": -0.05, "C16": -0.05, "C17": 0.0, "C18": 1.53, "C19": -0.05, "C20": -0.04, "C21": -0.02, "C22": -0.04, "H1": 0.1, "H2": 0.06, "H3": 0.08, "H4": 0.09, "H5": 0.07, "H6": 0.08, "H7": 0.07, "H8": 0.06, "H9": 0.06, "H10": 0.07, "H11": 0.09, "H12": 0.11, "H13": 0.08, "H14": 0.06, "O1": -1.17, "O2": -1.17, "O3": -1.22}, "mean_basin_volumes_Å3": {"C": 10.6, "H": 6.4, "O": 17.1}}, "structure": {"cell": {"a": 9.523, "b": 9.987, "c": 9.97, "alpha": 62, "beta": 78.69, "gamma": 65.74}, "sites": [["C", "2i", 0.0006, 0.1851, 0.3038], ["C", "2i", 0.0526, 0.4185, 0.2869], ["C", "2i", 0.0551, 0.0246, 0.3279], ["C", "2i", 0.1034, 0.4664, 0.7736], ["C", "2i", 0.0946, 0.2475, 0.3308], ["C", "2i", 0.1254, 0.3538, 0.9262], ["C", "2i", 0.134, 0.6484, 0.2353], ["C", "2i", 0.1613, 0.4706, 0.2944], ["C", "2i", 0.1854, 0.8892, 0.0276], ["C", "2i", 0.2064, 0.7241, 0.0879], ["C", "2i", 0.2045, 0.9215, 0.3819], ["C", "2i", 0.2305, 0.4728, 0.6767], ["C", "2i", 0.2435, 0.1405, 0.3862], ["C", "2i", 0.2471, 0.9636, 0.8869], ["C", "2i", 0.2737, 0.25, 0.9813], ["C", "2i", 0.2909, 0.6352, 0.0049], ["C", "2i", 0.2993, 0.9779, 0.413], ["C", "2i", 0.3087, 0.3576, 0.3649], ["C", "2i", 0.3321, 0.8736, 0.8059], ["C", "2i", 0.354, 0.7094, 0.8648], ["C", "2i", 0.3782, 0.368, 0.7319], ["C", "2i", 0.4, 0.2572, 0.8845], ["H", "2i", -0.0176, 0.9771, 0.3066], ["H", "2i", 0.027, 0.3485, 1.0017], ["H", "2i", 0.1149, 0.7344, 0.7386], ["H", "2i", 0.1198, 0.9574, 0.0921], ["H", "2i", 0.2124, 0.5582, 0.5577], ["H", "2i", 0.2291, 0.0916, 0.8398], ["H", "2i", 0.2471, 0.7957, 0.3997], ["H", "2i", 0.2901, 0.162, 0.0997], ["H", "2i", 0.3062, 0.5081, 0.0484], ["H", "2i", 0.3807, 0.9319, 0.6962], ["H", "2i", 0.4177, 0.6403, 0.8004], ["H", "2i", 0.4153, 0.8986, 0.4551], ["H", "2i", 0.4756, 0.3743, 0.6553], ["H", "2i", 0.5153, 0.1759, 0.9278], ["O", "2i", 0.0533, 0.7239, 0.3071], ["O", "2i", 0.3421, 0.1942, 0.4114], ["O", "2i", 0.4049, 0.3944, 0.3888]], "relaxed_in": "r²SCAN+rVV10", "starting_structure": "a measured one from the Crystallography Open Database"}, "ground_state": {"method": "r²SCAN+rVV10", "program": "our DFT code", "energy_above_hull_meV_per_atom": 217, "magnetic_order": "none"}, "notes_on_the_results": {"notes": ["The basins leave out 2% of the cell, where the density is under 0.001 electrons per bohr³.", "The remaining notes are on the crystal's structure and ground state.", "Its volume ends 6% smaller than in the measured structure from which it began. The calculation leaves out thermal and zero-point expansion."]}, "run_times": {"this_property": ["Our DFT code, r²SCAN+rVV10 single point with Bader charges (78 atoms, 4×4×4 k-mesh): 2.1 min on 16 vCPUs (Intel Xeon)."]}}